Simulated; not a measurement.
{"formula": "Ti4TaFe5", "space_group": "P4/mmm", "property": "plasma frequency and Fermi velocity", "method": {"name": "r²SCAN", "program": "The DFT code and BoltzTraP2 26.3.1", "known_error": "In our tests on 28 metals, its plasma frequencies missed the measured ones by 13% in the median and were mostly too high, most of all in the magnets Fe and FeSn, at 1.7 and 2.6 times the measured."}, "notes": ["BoltzTraP2 interpolated the bands from 2520 irreducible k-points. The sums over the Fermi surface are at 300 K, without spin–orbit coupling, averaged over magnetic domains. The plasma frequency is Drude's, unscreened. All electrons are taken to have one mean free path λ, which isn't calculated. Correlations that make electrons heavier are left out.", "These are the figures of the magnetic order that is given, and can change much with that order.", "The remaining notes are on the crystal's structure and ground state.", "r²SCAN puts the magnetic metals Cr, Fe and Co too low in energy beside many of their compounds, so one that has been made can seem unstable, most of all where that element is among its competing phases.", "r²SCAN can give a metal moments that are too large, or that the real one lacks, and can choose the wrong order."], "caution": "The crystal's structure or ground state is in some doubt; see the notes after the results.", "values": {"plasma_frequency_eV": 2.97, "rms_fermi_velocity_1e5_m_per_s": 3.27, "resistivity_times_mean_free_path_1e-16_ohm_m2": 19.8, "lowest_plasma_frequency_eV": 2.77, "highest_plasma_frequency_eV": 3.07, "resistivity_times_mean_free_path_along_best_axis_1e-16_ohm_m2": 19.0, "resistivity_times_mean_free_path_along_worst_axis_1e-16_ohm_m2": 21.6}, "structure": {"cell": {"a": 2.955, "c": 14.986}, "sites": [["Ti", "2g", 0, 0, 0.2053], ["Ti", "2g", 0, 0, 0.4018], ["Ta", "1a", 0, 0, 0], ["Fe", "1d", 0.5, 0.5, 0.5], ["Fe", "2h", 0.5, 0.5, 0.1052], ["Fe", "2h", 0.5, 0.5, 0.3039]], "relaxed_in": "r²SCAN", "starting_structure": "a calculated one from the Alexandria database"}, "ground_state": {"method": "r²SCAN", "program": "dft", "energy_above_hull_meV_per_atom": 26, "magnetic_order": "antiferromagnetic", "kind_of_order_is_decided_in_this_method": false}, "notes_on_the_results": {"notes": ["The plasma frequency is 3.07 eV in the ab plane and 2.77 along c, with a root mean square of 2.97. On their own k-mesh, these sums have 0.41 states per eV and atom at the Fermi level.", "The resistivity times λ is 19.0 × 10⁻¹⁶ Ω m² in the ab plane and 21.6 along c, with a harmonic mean of 19.8.", "The remaining notes are on the crystal's structure and ground state.", "The magnetic order is undecided, since the lowest states are too close to rank with confidence.", "In its magnetic order, a distortion strains the crystal by up to 0.2%, which is averaged out in the structure that is given."]}, "run_times": {"this_property": ["r²SCAN single point with band energies, 19 runs (20 atoms, 392 k-points, spin-polarised): from 81 s (bands at 70 k-points) to 3.0 min (bands at 320 k-points) on 16 vCPUs (AMD EPYC), summing to 40 min.", "BoltzTraP2, band interpolation and Boltzmann transport, 5 runs (20 atoms): from 4 s (26 bands, 70 irreducible k-points) to 49 s (28 bands, 2,520 irreducible k-points) on 4 vCPUs (AMD EPYC), summing to 73 s.", "Together these used 11 vCPU-hours."]}}